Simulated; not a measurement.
{"formula": "Rb2Sn(IO3)6", "space_group": "R-3", "property": "elastic stiffness", "method": {"name": "r²SCAN, from the stresses under strains of about 1% with the atoms relaxed, at 0 K", "program": "dft", "known_error": "In our tests of r²SCAN on semiconductors and insulators without moments, the bulk modulus was typically 6% from the measured one (167 crystals), and the shear modulus 4%, mostly too high (57)."}, "notes": ["The constants are the independent ones, in Voigt's notation, with x along a and y in the plane of a and b.", "The first three moduli are a polycrystal's, as Hill's means of Reuss's and Voigt's bounds, and they give the sound speeds and the Debye temperature. The hydrostatic bulk modulus is a single crystal's, in the limit of zero pressure. The minimum conductivity is Cahill's estimate of what vibrations alone would carry in the same solid fully disordered, at high temperature, and isn't the crystal's.", "An elastically stable crystal can still have unstable vibrations.", "The values leave out spin–orbit coupling.", "The remaining notes are on the crystal's structure and ground state.", "The gap in r²SCAN is typically 20 to 30% too narrow, by our tests."], "structure": {"cell": {"a": 11.523, "c": 11.563}, "sites": [["Rb", "6c", 0, 0, 0.334], ["Sn", "3a", 0, 0, 0], ["I", "18f", 0.0177, 0.4033, 0.7786], ["O", "18f", 0.043, 0.5733, 0.3588], ["O", "18f", 0.0637, 0.1589, 0.1116], ["O", "18f", 0.0669, 0.5433, 0.1223]], "relaxed_in": "r²SCAN", "starting_structure": "a calculated one from the Materials Cloud three-dimensional crystals database, as copied in the data set Massive Atomic Diversity"}, "values": {"bulk_modulus_GPa": 27.3, "shear_modulus_GPa": 21.6, "young_modulus_GPa": 51.2, "poisson_ratio": 0.19, "elastically_stable": true, "elastic_constants_GPa": {"C11": 62.9, "C12": 19.2, "C13": 8.1, "C33": 52.2, "C44": 20.5, "C14": -1.5, "C15": 4.1}, "density_g_per_cm3": 5.02, "hydrostatic_bulk_modulus_GPa": 27.0, "bulk_modulus_bounds_GPa": [27.0, 27.6], "shear_modulus_bounds_GPa": [21.1, 22.1], "universal_anisotropy_index": 0.27, "bulk_over_shear_modulus": 1.27, "young_moduli_along_x_y_z_GPa": [54.8, 54.8, 50.6], "linear_compressibilities_along_x_y_z_per_TPa": [10.6, 10.6, 15.9], "longitudinal_sound_speed_km_per_s": 3.34, "transverse_sound_speed_km_per_s": 2.07, "mean_sound_speed_km_per_s": 2.29, "debye_temperature_K": 268, "minimum_lattice_thermal_conductivity_W_per_m_K": 0.65}, "ground_state": {"method": "r²SCAN", "program": "dft", "energy_above_hull_meV_per_atom": 0, "magnetic_order": "none"}, "run_times": {"this_property": ["r²SCAN relaxation in a fixed cell for the elastic constants, 5 runs (27 atoms, 54 k-points): from 15 s (3 steps) to 44 s (7 steps) on 16 vCPUs (AMD EPYC), summing to 3.1 min."]}}